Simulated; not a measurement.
{"formula": "Cu2ZnGeS4", "space_group": "I-4", "property": "point defect", "of": {"defect": "Zn on Cu's site", "site": ["Cu", "2a", 0, 0, 0]}, "method": {"name": "r²SCAN supercell at one k-point, searched from several starting structures in PBEsol, corrected for its size, and set against HSE06's band edges", "program": "VASP 6.6.1, with our DFT code for the band edges and the permittivity, and pydefect 0.10.1 for the correction", "known_error": "This sort of defect wasn't checked systematically, but donors' levels deeper than 0.1 eV were 0.4 eV from measured ones on average, and anion vacancies' 0.6 eV; formation energies were 0.5 eV off for Schottky and Frenkel pairs, nearly all in halides, and a like calculation of neutral oxygen vacancies was 0.8 eV off."}, "notes": ["Only the nearest neighbours are listed, so longer bonds may be left out.", "The remaining notes are on the crystal's structure and ground state.", "r²SCAN puts Cu's and Ag's filled d levels too high, so such a compound's gap is typically 0.6 to 1.1 eV too narrow, and can close."], "caution": "Some of these results are doubtful; see the notes after them.", "values": {"host_band_gap_eV": 1.9, "stable_charges": [1, 0], "further_charges_may_be_stable": true, "transition_levels": [{"charges": "+1/0", "above_valence_band_eV": null, "below_conduction_band_eV": null}], "formation_energy_with_fermi_level_at_valence_band_top_eV": {"+1": -0.34, "0": null}, "formation_energy_with_fermi_level_in_mid_gap_eV": 0.62, "growth_for_these_energies": {"favours_the_defect": "most", "chemical_potentials_from_elements_at_0_K_eV": {"Zn": -1.36, "Cu": -0.38}, "in_equilibrium_with": ["elemental Ge", "solid GeS₂ from the Materials Project", "solid ZnS from the Materials Project"]}, "opposite_growth": {"chemical_potentials_from_elements_at_0_K_eV": {"Zn": -1.59, "Cu": -0.49}, "in_equilibrium_with": ["solid Cu₃GeS₄ from Alexandria"], "adds_to_formation_energy_eV": 0.11}}, "structure": {"cell": {"a": 5.308, "c": 10.526}, "sites": [["Cu", "2a", 0, 0, 0], ["Cu", "2c", 0, 0.5, 0.25], ["Zn", "2b", 0, 0, 0.5], ["Ge", "2d", 0, 0.5, 0.75], ["S", "8g", 0.2423, 0.2501, 0.8729]], "relaxed_in": "r²SCAN", "starting_structure": "a calculated one from the Materials Cloud three-dimensional crystals database, as copied in the data set Massive Atomic Diversity"}, "ground_state": {"method": "r²SCAN", "program": "our DFT code", "energy_above_hull_meV_per_atom": 0, "magnetic_order": "none"}, "notes_on_the_results": {"notes": ["Charges from +1 to −1 were calculated, in a supercell of 48 atoms whose images lie 9.9 Å apart. There, at one mean-value k-point, away from Γ, VASP relaxed eight defect structures with PBEsol, and then, with r²SCAN, the best at each charge that the defect held. A relaxation stops, often at its first step in the second functional, once it is predicted to gain under 4 meV more in the first or 8 meV in the second, and that gain is counted. One that runs out of steps may have up to 50 meV left. The size correction (after Kumagai and Oba) uses a static permittivity of 10.3 to 10.7 by axis. Of two sites it is on the one that is lowest at a charge of +1, by 0.01 eV in PBEsol. Its other charges were started only there, and on another site its levels may differ.", "Aligned by the mean electrostatic potential, HSE06's valence-band top lies 0.68 eV below r²SCAN's, and its conduction-band bottom 0.18 eV above r²SCAN's, whose gap is 1.04 eV with the supercell's settings. Unless it is said below, a deep level stays put while those edges move, so its depth changes by that edge's shift.", "The level (+1/0) isn't settled: at a charge of 0, the search for a trapped electron found only one that has at most a quarter of its orbital on any one atom, and whose depth this method can't give. It isn't known whether the defect can turn negative.", "At a charge of +1, it has 4 S at 2.32 Å, where Cu had 4 S at 2.28 Å.", "At a charge of −1 the extra electrons spread widely from each of the search's usual starting structures that settled in PBEsol, whose conduction band lies too low. So three distorted starting structures were relaxed again at a k-point where that band lies 0.31 eV higher. None gave a settled structure with those electrons localised in the gap. A DX centre isn't ruled out.", "These further numbers aren't settled. By r²SCAN's own states, at +1, 0 and −1, (+1/0) lies 0.05 eV inside the conduction band. A carrier in a wide orbital is counted from its band edge there, and moves with it from r²SCAN to HSE06. The energy of an electron in a wide orbital depends on the cell. At its one k-point, the perfect crystal's lowest empty level lies 0.38 eV above the conduction-band bottom. At a charge of 0 the search for a trapped electron found one that is bound by 0.27 eV, but only 22% of it lies on its leading atom. The distortion that traps the electron costs 0.40 eV, so that its light would peak at 1.23 eV.", "These numbers aren't settled, and are only for information. With the Fermi level at the valence-band top, the formation energy came out at 1.54 eV or less at a charge of 0. A bound isn't a run's energy, but that of the next charge with a weakly bound carrier added.", "With the Fermi level at the valence-band top, the formation energy is 3.68 eV at a charge of −1. By these runs that charge is never stable, and in a larger cell the defect may not keep it.", "With the Fermi level less than 0.34 eV above the valence-band top its energy is below zero, so it would form until it had pushed the Fermi level back."]}, "run_times": {"this_property": ["Our DFT code, r²SCAN single point (8 atoms, 75 k-points): 6 s on 4 vCPUs (AMD EPYC).", "Our DFT code, HSE06 single point with band energies (8 atoms, 5×5×5 k-mesh, bands at 1 k-point): 59 s on 16 vCPUs (AMD EPYC).", "Our DFT code, r²SCAN single point with band energies (8 atoms, 128 k-points, bands at 4 k-points): 8 s on 4 vCPUs (AMD EPYC).", "Our DFT code, r²SCAN DFPT Γ-point phonons, permittivity and Born charges with their ground state (8 atoms, 144 k-points, 9×9×9 k-mesh for the density and further k-points of its own for the field's response): 57 s on 16 vCPUs (AMD EPYC).", "pydefect, finite-size charge corrections, 15 runs: 2 to 3 s each on 4 vCPUs, summing to 38 s.", "Its runs, timed or not, include those on the perfect crystal, and any on an element, but not those behind its hull of competing phases."]}}